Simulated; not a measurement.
{"fragment": "SiH4", "formula": "SiH4", "face": "Mo(321)", "about": "Part of a network of reactions for the thermal atomic layer deposition of Mo on itself. The slab was cut from the crystal at rev-vdW-DF2's lattice (a = 3.149 Å), and is 8.2 Å thick, with its lowest 45% of atoms held. It has narrow (110) terraces, between close-packed steps. In rev-vdW-DF2's tests of this slab with Cl, CO and an adatom, a finer k-mesh than the energies' moved an energy of adsorption by up to 0.02 eV (0.9%), a wider cell (where the site was the same) by 0.010 eV (0.5%), and more held layers by 0.007 eV (0.4%), where the percentages are of those energies' mean size.", "method": "Plane-wave PAW DFT. rev-vdW-DF2 made the structures and vibrations, from starts that learned potentials proposed, and r²SCAN+rVV10, optB88-vdW and RPBE are single points on those structures. optB88-vdW is close kin to rev-vdW-DF2, so their agreement shows little, and RPBE has no dispersion, so it binds large fragments too weakly. A star marks what is adsorbed. Each fragment is alone in its cell on a clean face, where a film that grows is crowded and rough. Energies are electronic, with no zero-point energy unless they say so. The slab is Mo66, with its lowest 30 atoms held, in a cell of 1.11 nm² by 25 Å, with a dipole correction. Its k-mesh is 2×2 shifted for structures and 3×3 for energies, which are extrapolated from a Gaussian smearing of 0.2 eV. Each energy had a search for lower electronic states. rev-vdW-DF2's also tested for a magnet, and the other methods have spin only where it found one. Free molecules and solids were relaxed in rev-vdW-DF2 too, in cells and meshes of their own, and each method has one cutoff for them and the slab. Atoms count as bonded within 1.22 times the sum of their covalent radii plus 0.1 Å, and hollows of different stacking aren't told apart. Wavenumbers are with the slab held still, so by the reduced mass the stretch of a bond to one of its atoms is too low, by up to about half where that atom is much the lighter.", "search": "The learned potential PET-MAD relaxed 32 starts, which were made by bringing the free molecule down onto the face, and as that could put its centre on the slab, 24 more that were docked. It then tried 16 changes to the lowest. Another learned potential relaxed 96 more starts. DFT relaxed 3 of the proposed structures.", "known_errors": ["Against 9 binding energies of H, O and small molecules on Ru, Rh and Ir, derived from measurements, the mean absolute error was 0.33 eV (29% of the mean size) in rev-vdW-DF2, 0.49 (43%) in r²SCAN+rVV10, 0.33 (29%) in optB88-vdW and 0.29 (25%) in RPBE. In rev-vdW-DF2, all of them were too strong. RPBE's error is mostly that of NH₃ and two alkanes, which it binds too weakly or not at all. In rev-vdW-DF2, 7 differences between them of over 0.2 eV (0.61 on average) were 25% off, and 100% had the right sign. So rev-vdW-DF2 missed our pass mark (0.2 eV and 25%, with differences under 50% off and 85% right in sign). Trends between faces are barely tested. No measured case had a halogen, a precursor or a large ligand, or was on Mo or a compound.", "A random 75 early fragments were searched again, about three times as hard and from another seed. In rev-vdW-DF2 that found a state over 0.1 eV lower (3% of a mean formation energy) in 6 of them, by at most 0.8 eV. The larger ones among them had had about 50 to 65 starts on PET-MAD, where later ones have 112."], "first_starts_that_became_something_else_on_PET-MAD": {"SiH3* + H*": 13, "SiH* + 3 H*": 8, "SiH2* + 2 H*": 6}, "outcome": "No minimum was found in which it stays whole. In rev-vdW-DF2 the lowest of its starts relaxed to SiH2* + 2 H*.", "run_times": ["a search for a fragment's poses with the learned potential PET-MAD (71 atoms): 229 s on 16 vCPUs (AMD EPYC).", "relaxations with a learned potential, and not DFT (71 atoms): 13 s on one shared H100.", "rev-vdW-DF2 relaxation of a slab, 4 runs (66 to 71 atoms): 29 to 501 s each on 16 vCPUs (AMD EPYC).", "rev-vdW-DF2 single point on a slab, with a search for lower electronic states, 2 runs (66 atoms): 16 to 300 s each on 16 vCPUs (AMD EPYC).", "r²SCAN+rVV10 single point on a slab, with a search for lower electronic states (66 atoms): 117 s on 16 vCPUs (AMD EPYC).", "optB88-vdW single point on a slab, with a search for lower electronic states (66 atoms): 36 s on 16 vCPUs (AMD EPYC).", "RPBE single point on a slab, with a search for lower electronic states (66 atoms): 34 s on 16 vCPUs (AMD EPYC)."]}